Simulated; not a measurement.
{"formula": "Sn2BiAs", "space_group": "R-3m", "property": "relaxed structure and formation energy", "method": {"name": "r²SCAN+rVV10", "program": "dft"}, "notes": ["A learned potential took the relaxation's first steps, and DFT finished it. No distortion of lower symmetry was looked for, except any that an order of spins or orbitals brings, so the crystal may be unstable against one.", "The values with spin–orbit coupling rest on a further run, with no atom moved. All the others leave it out.", "The hull is built from a list of measured and predicted phases of these elements, in the same method. Most of those were relaxed by a learned potential and then loosely by DFT, which in a few left the potential's cell as it was.", "Without spin–orbit coupling, which lowers free atoms of Tl, Pb, Bi and Po, the cohesive energy is too high.", "The states at the Fermi level are averaged over about 0.1 eV.", "Our list of phases has no other structure of this formula, so none was compared."], "values": {"formation_energy_eV_per_atom": 0.029, "energy_above_hull_meV_per_atom": 80, "cohesive_energy_eV_per_atom": 3.11, "band_gap_eV": 0.0, "states_at_fermi_level_per_eV_per_atom": 0.45, "unenhanced_sommerfeld_coefficient_mJ_per_K2_per_mol_of_atoms": 1.05, "density_g_per_cm3": 7.98, "volume_Å3_per_atom": 27.1, "magnetic_order": "none", "formation_energy_with_spin_orbit_eV_per_atom": 0.025, "band_gap_with_spin_orbit_eV": 0.0, "states_at_fermi_level_with_spin_orbit_per_eV_per_atom": 0.41, "dimensions_of_bonding": 3, "is_polar": false, "nearest_neighbours_Å": {"Sn–As": 2.9, "Sn–Bi": 3.12}, "neighbours": {"Sn": "3 As at 2.90 Å and 3 Bi at 3.12 Å", "Bi": "6 Sn at 3.12 Å [octahedron, angles 85 to 95°]", "As": "6 Sn at 2.90 Å [AsSn₆ octahedron, angles 87 to 93°]"}, "shortest_distances_of_other_pairs_Å": {"Sn–Sn": 3.99}, "lowest_mixture_of_other_formulas": [{"formula": "Sn4As3", "space_group": "R-3m", "share_of_atoms": 0.583, "formation_energy_eV_per_atom": -0.087, "structure_is_from": "the Materials Project"}, {"formula": "Bi", "share_of_atoms": 0.25}, {"formula": "Sn", "share_of_atoms": 0.167}], "energy_above_that_mixture_meV_per_atom": 80}, "structure": {"cell": {"a": 4.21, "c": 21.19}, "sites": [["Sn", "6c", 0, 0, 0.2413], ["Bi", "3a", 0, 0, 0], ["As", "3b", 0, 0, 0.5]], "relaxed_in": "r²SCAN+rVV10", "before_relaxation": {"source": "a calculated one from the Alexandria database", "space_group": "R-3m", "cell": {"a": 4.18, "c": 22.468}, "sites": [["Sn", "6c", 0, 0, 0.2392], ["Bi", "3a", 0, 0, 0], ["As", "3b", 0, 0, 0.5]]}}, "notes_on_the_results": {"notes": ["Through its 3 As, Sn shares edges with 3 Sn, and corners with 9 Sn (Sn–As–Sn 93 to 180°). That count leaves out Bi.", "The formation energy is relative to grey Sn, rhombohedral Bi and grey As.", "No lower state came from starting with parallel or opposed spins."], "on_the_method": {"known_error": "On compounds with a large volume per atom in our tests, it missed measured formation enthalpies by 0.06 eV per atom and volumes by 1.7% on average. Its competing phases and elements may have used any of our builds. Put on one zero, their energies agreed within 0.13 meV per atom in nine of ten, but about one magnetic run in fifty ended in another state."}}, "run_times": {"relaxation_and_ground_state": ["The learned potential PET-MAD, first guess at the structure, which DFT may not use (4 atoms): 13 s on 4 vCPUs (AMD EPYC).", "r²SCAN+rVV10 single point, 6 runs: from 6 s (4 atoms, 338 k-points, light settings) to 11 s (8 atoms, 169 k-points, spin-polarised, light settings) on 4 vCPUs, summing to 54 s.", "r²SCAN+rVV10 single point, 2 runs (8 atoms, 196 k-points, spin-polarised, light settings): 4 to 6 s each on 16 vCPUs (AMD EPYC).", "r²SCAN+rVV10 relaxation (4 atoms, 392 k-points, 5 steps): 15 s on 4 vCPUs (AMD EPYC).", "r²SCAN+rVV10 relaxation (4 atoms, 2,048 k-points, 6 steps): 21 s on 16 vCPUs (Intel Xeon).", "r²SCAN+rVV10 single point with band energies (4 atoms, 500 k-points, bands at 213 k-points): 10 s on 4 vCPUs (AMD EPYC).", "r²SCAN+rVV10 single point with density of states (4 atoms, 1,372 k-points): 17 s on 4 vCPUs (Intel Xeon).", "r²SCAN+rVV10+SOC single point with density of states (4 atoms, 1,372 k-points): 15 s on 16 vCPUs (AMD EPYC).", "Together these used 20 vCPU-minutes."]}}